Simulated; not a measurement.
{"conductor": "CuAl2 (θ phase)", "boundary": "(211) twin boundary", "disorientation_deg": 68, "guest": "Mg in place of Al", "series": ["The resistance that guests add to the (211) twin boundary of CuAl2 (θ phase)", "The resistance that Mg adds to conductors' grain boundaries"], "method": "Landauer transmission at zero bias between two semi-infinite perfect crystals, from plane-wave PAW DFT in our DFT code, in r²SCAN, PBEsol and LAK (the meta-GGA of Lebeda, Aschebrock and Kümmel), all on one structure. The junction's potential comes from a slab of 120 atoms, with about 15 Å or more of each crystal, k-points that span 38 Å or more, a Gaussian smearing of 0.1 eV and no search for lower electronic states. Each crystal's potential comes from a bulk run of its own. The plane waves fade out smoothly around 450 eV in r²SCAN, 360 eV in PBEsol and 570 eV in LAK. The conductance per area, G, is averaged over the electrons' energies at 300 K, with the atoms at rest, and is summed over 1,140 inequivalent k-points in r²SCAN, which the program refined. With G₁ and G₂ the perfect crystals' ballistic conductances, the specific resistance is 1/G − (1/G₁ + 1/G₂)/2, a formula that takes the arriving electrons' directions to be randomised. 1 fΩ m² is 10⁻¹⁵ Ω m². Those sizes and methods are of the cell with 2.71 guests per nm². The clean boundary has the same cutoffs, in its own repeat.", "structure_found_by": "The clean boundary is flat, ordered and at 0 K. 873 trials on interatomic potentials, ranked by the learned potential PET-MAD, proposed its forms, at the crystal's own composition. r²SCAN relaxed the best in a periodic bicrystal, whose boundaries are about 14 Å apart, and this is the lowest that ended soundly, or the simplest that ties with it. It was then set between two perfect crystals at r²SCAN's lattice, which were held at the offset of that bicrystal's grains, and r²SCAN relaxed the 19 Å between them again, in a slab with about 7 Å or more of each. At 1.36 guests per nm², a learned potential proposed the guest's sites, r²SCAN relaxed 8 of them, and the lowest sound one was taken. Each denser cell starts from that site in a smaller repeat, with no new search, so it needn't be the lowest form at its coverage, and whether it would form wasn't calculated. Every cell was relaxed as a bicrystal with guests at one of its two boundaries, whose grains could part and slide, and then between perfect crystals as the clean one was. The guests are an ordered array, and not a random one. The dilute guest had no moment over 0.1 μB, so no cell has spin.", "tests": "On 15 ordered grain boundaries in 11 conductors, 25 Å of each crystal in the slab changed the resistance by at most 0.5%. Relaxing a region about 10 Å thicker around each of those boundaries changed its resistance by at most 2%. As a second code, SIESTA with TBtrans repeated 200 of our smaller ordered boundaries in PBEsol, on the same structures and by the same formula. Of those, 95 had a guest, and 183 were drawn at random. It gave no result on 2 more. Our DFT code's whole resistance differed from SIESTA's by a median 1.3%, and by at most 20%. In seven null tests, in which the guest was the host's own atom in a shaken supercell, the resistance came within 1.5% of the clean boundary's, and our margin for a real change is twice that. Without the refined run, what the guests add in the main method moved by a median 0.2% of the clean boundary's resistance, and by at most 3%, in 51 cells of 19 cases. A null test at copper's coherent twin was then 3.6% off, so without that run the margin is 7% at a boundary that reflects under a tenth.", "lab_check": "We found no usable measurement of what a known amount of an impurity adds to a boundary's resistance. On elemental metals' clean boundaries this method missed its lab check, as in earlier studies, since real polycrystals resisted up to several times as much.", "doubts": ["Some of these results are doubtful; see the notes after them."], "the_dilute_site": {"about": "In r²SCAN, PBEsol and RPBE, on r²SCAN's structures, scaled to each method's lattice, at a fixed length and at 0 K. A negative energy favours the boundary over the guest's lowest such site in the bulk. In 20 tests, twice the area moved such an energy by about 0.04 eV on average (3 to 6% of the mean size), and by 0.2 eV at most. The lab check above isn't of these energies.", "sort": "in place of Al", "distance_from_the_boundary's_plane_A": 0.93, "segregation_energy_eV": {"r²SCAN": -0.3, "PBEsol": -0.28, "RPBE": -0.29}}, "by_coverage": [{"guests_per_nm2": 1.36, "guests'_spacing_along_their_rows_and_between_those_A": [8.4, 8.8], "doubts": ["Some of these results are doubtful; see the notes after them."], "results": {"r²SCAN": {"specific_resistance_fOhm_m2": 0.969, "conductance_per_fOhm_m2": 0.4951, "perfect_crystal's_ballistic_conductance_per_fOhm_m2": 0.951, "percent_of_channels_reflected": 48.0, "program's_estimate_of_the_k_sum's_error_in_the_conductance_percent": 0.8}, "PBEsol": {"specific_resistance_fOhm_m2": 0.917, "conductance_per_fOhm_m2": 0.518, "perfect_crystal's_ballistic_conductance_per_fOhm_m2": 0.986, "percent_of_channels_reflected": 47.5, "program's_estimate_of_the_k_sum's_error_in_the_conductance_percent": 0.8}, "LAK": {"specific_resistance_fOhm_m2": 1.01, "conductance_per_fOhm_m2": 0.4812, "perfect_crystal's_ballistic_conductance_per_fOhm_m2": 0.932, "percent_of_channels_reflected": 48.4, "program's_estimate_of_the_k_sum's_error_in_the_conductance_percent": 0.8}}, "clean_boundary's_specific_resistance_fOhm_m2": {"r²SCAN": 0.914, "PBEsol": 0.867, "LAK": 0.948}, "added_resistance_fOhm_m2": {"r²SCAN": 0.055, "PBEsol": 0.05, "LAK": 0.057}, "added_as_percent_of_the_clean": {"r²SCAN": 6, "PBEsol": 6, "LAK": 6}, "agreement": "All 3 methods with a value have it raise the resistance, by 6%.", "in_r²SCAN": {"guest's_neighbours_within_1.25_times_its_shortest_bonds_A": {"Cu": [2.6, 2.66, 2.7, 2.72, 2.91, 3.05, 3.24], "Al": [2.75, 2.94, 2.96, 2.96, 2.98, 3.01, 3.02]}, "widening_over_the_clean_boundary_A": 0.04, "grains'_slide_from_the_start_A": 0.11, "largest_change_in_a_distance_under_3.5_A_from_the_start_A": 0.06, "guest's_Bader_charge_e": 1.6}, "notes_on_the_results": {"doubts": ["In r²SCAN and PBEsol and LAK this cell or the clean one lacks the second, refined self-consistent run, so their difference is less sure."]}}, {"guests_per_nm2": 2.71, "guests'_spacing_along_their_rows_and_between_those_A": [4.9, 7.6], "doubts": ["Some of these results are doubtful; see the notes after them."], "results": {"r²SCAN": {"specific_resistance_fOhm_m2": 1.03, "conductance_per_fOhm_m2": 0.4793, "perfect_crystal's_ballistic_conductance_per_fOhm_m2": 0.951, "percent_of_channels_reflected": 49.6, "program's_estimate_of_the_k_sum's_error_in_the_conductance_percent": 0.7}, "PBEsol": {"specific_resistance_fOhm_m2": 0.975, "conductance_per_fOhm_m2": 0.5031, "perfect_crystal's_ballistic_conductance_per_fOhm_m2": 0.987, "percent_of_channels_reflected": 49.0, "program's_estimate_of_the_k_sum's_error_in_the_conductance_percent": 0.7}, "LAK": {"specific_resistance_fOhm_m2": 1.07, "conductance_per_fOhm_m2": 0.4664, "perfect_crystal's_ballistic_conductance_per_fOhm_m2": 0.932, "percent_of_channels_reflected": 50.0, "program's_estimate_of_the_k_sum's_error_in_the_conductance_percent": 0.8}}, "clean_boundary's_specific_resistance_fOhm_m2": {"r²SCAN": 0.914, "PBEsol": 0.867, "LAK": 0.948}, "added_resistance_fOhm_m2": {"r²SCAN": 0.121, "PBEsol": 0.108, "LAK": 0.124}, "added_as_percent_of_the_clean": {"r²SCAN": 13, "PBEsol": 12, "LAK": 13}, "agreement": "All 3 methods with a value have it raise the resistance, by 12% to 13%.", "in_r²SCAN": {"guest's_neighbours_within_1.25_times_its_shortest_bonds_A": {"Cu": [2.64, 2.65, 2.7, 2.73, 2.97, 2.98, 3.17], "Al": [2.75, 2.95, 2.96, 2.99, 3.0, 3.01, 3.02]}, "widening_over_the_clean_boundary_A": 0.09, "grains'_slide_from_the_start_A": 0.33, "largest_change_in_a_distance_under_3.5_A_from_the_start_A": 0.21, "guest's_Bader_charge_e": 1.6}, "notes_on_the_results": {"doubts": ["In r²SCAN and PBEsol and LAK this cell or the clean one lacks the second, refined self-consistent run, so their difference is less sure."]}}], "the_boundary": {"about": "In r²SCAN, for the clean boundary in the periodic bicrystal. A bond joins unlike atoms within 3.2 Å. An atom is disturbed if its neighbours lie, as a root mean square, over a tenth of the shortest bond from their places in either grain.", "lattice_constants_A": [6.001, 6.001, 4.8], "energy_J_m2": 0.283, "excess_volume_A3_per_A2": 0.0, "repeat's_area_A2": 36.9, "the_boundary's_plane_is": "no mirror or glide plane", "disturbed_atoms_per_nm2": 35.2, "net_bonds_missing_per_nm2": 2.7, "shortest_distances_A": {"bicrystal": {"Al–Al": 2.63, "Al–Cu": 2.45, "Cu–Cu": 2.38}, "bulk": {"Al–Al": 2.7, "Al–Cu": 2.56, "Cu–Cu": 2.4}}}, "structure_at_2.71_guests_per_nm2": {"guest's_place_among_the_atoms_between_counted_from_0": 21, "repeat_in_the_plane_A": [[7.6847, 0.0, 0.0], [0.8445, 4.8015, 0.0]], "lower_crystal": {"fills_the_heights_below_A": 4.832, "vectors_A": [[0.8445, 4.8015, 0.0], [-7.6847, 0.0, 0.0], [-3.8423, -1.8753, 2.3425]], "atoms_A": [["Cu", 8.493, 4.698, 6.589], ["Cu", 6.994, 6.161, 7.76], ["Al", 12.333, 5.298, 8.294], ["Al", 6.998, 3.685, 8.398], ["Al", 9.989, 3.154, 7.973], ["Al", 9.341, 5.829, 8.719]]}, "atoms_between_A": [["Cu", 2.314, 3.239, 5.414], ["Al", 5.308, 0.234, 5.632], ["Al", 7.654, 2.37, 5.947], ["Al", 2.32, 0.762, 6.064], ["Al", 4.659, 2.905, 6.38], ["Cu", 8.502, 4.697, 6.593], ["Cu", 6.157, 1.365, 7.761], ["Al", 2.313, 3.151, 7.974], ["Al", 3.814, 0.492, 8.312], ["Al", 6.983, 3.692, 8.377], ["Al", 0.827, 1.019, 8.715], ["Cu", 4.643, 2.823, 8.929], ["Cu", 3.155, 4.265, 10.131], ["Al", 6.142, 1.284, 10.298], ["Al", 0.797, 3.407, 10.605], ["Al", 3.199, 1.782, 10.781], ["Al", 5.465, 3.985, 11.103], ["Cu", 0.806, 0.943, 11.251], ["Cu", 6.904, 2.447, 12.351], ["Al", 3.107, 4.12, 12.684], ["Al", 4.642, 1.639, 13.179], ["Mg", 7.947, 4.711, 13.247], ["Al", 1.505, 1.987, 13.365], ["Cu", 5.354, 3.993, 13.712], ["Cu", 6.852, 2.425, 14.812], ["Al", 3.046, 0.595, 15.191], ["Al", 1.422, 3.311, 15.66], ["Al", 5.897, 0.109, 15.716], ["Al", 4.55, 2.767, 15.876], ["Cu", 0.658, 0.948, 15.97], ["Cu", 3.012, 4.282, 17.244], ["Al", 6.859, 2.471, 17.423], ["Al", 4.474, 0.358, 17.887], ["Al", 2.172, 1.935, 17.92], ["Al", 8.37, 4.629, 18.21], ["Cu", 4.531, 2.826, 18.435], ["Cu", 6.046, 1.365, 19.597], ["Al", 3.041, 4.36, 19.817], ["Al", 0.701, 2.211, 20.141], ["Al", 6.029, 3.83, 20.258], ["Al", 3.694, 1.687, 20.566], ["Cu", 8.379, 4.685, 20.763], ["Cu", 2.196, 3.222, 21.944], ["Al", 6.045, 1.427, 22.156], ["Al", 4.54, 4.092, 22.489], ["Al", 1.357, 0.893, 22.586], ["Al", 7.538, 3.558, 22.907], ["Cu", 3.702, 1.766, 23.127]], "upper_crystal": {"fills_the_heights_above_A": 23.706, "vectors_A": [[-0.8445, -4.8015, 0.0], [7.6847, 0.0, 0.0], [3.8423, 1.8753, 2.3425]], "atoms_A": [["Cu", -0.144, -0.114, 20.778], ["Cu", 1.355, -1.577, 21.95], ["Al", -3.983, -0.714, 22.483], ["Al", 1.352, 0.899, 22.587], ["Al", -1.64, 1.43, 22.162], ["Al", -0.992, -1.245, 22.908]]}}, "notes_on_the_results": {"doubts": ["Its disturbed atoms lie in separate layers, or spread over more than 9 Å, so it may include a fault beside the named boundary, and its values are those of the whole."]}, "run_times": ["r²SCAN relaxation between two leads, in our DFT code (84 atoms): 11 s on one H200.", "r²SCAN relaxation of a bicrystal and its third vector, in our DFT code, 2 runs (144 atoms): 108 to 194 s each on 32 vCPUs (AMD EPYC 9755, Intel Xeon).", "r²SCAN relaxation between two leads, in our DFT code, 2 runs (84 to 168 atoms): 33 to 147 s each on 32 vCPUs (AMD EPYC).", "r²SCAN transmission in our DFT code, 3 runs (120 to 240 atoms): 1,313 to 3,918 s each on 32 vCPUs (AMD EPYC, Intel Xeon).", "PBEsol transmission in our DFT code, 3 runs (120 to 240 atoms): 991 to 4,925 s each on 32 vCPUs (Intel Xeon).", "LAK transmission in our DFT code, 3 runs (120 to 240 atoms): 1,526 to 4,387 s each on 32 vCPUs (AMD EPYC).", "r²SCAN relaxation of a bicrystal and its third vector, in our DFT code, 2 runs (72 atoms): 87 to 89 s each on 16 vCPUs (Intel Xeon, Intel Xeon 6975P-C)."]}